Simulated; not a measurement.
{"material": "amorphous Al₀.₉Zr₀.₁O₁.₁₃N₀.₂₈ on GaN", "family": "amorphous insulators on GaN and silicon carbide", "design": {"channel": "GaN", "host": "Al", "guest": "Zr", "share": 0.1, "nitrogen": 0.2}, "what": "one periodic stack of amorphous Al₀.₉Zr₀.₁O₁.₁₃N₀.₂₈ and GaN(0001), with two interfaces", "formula": "Al49Ga120Zr5H18N137O67", "method": "Quenched from the melt with the learned potential PET-MAD, and partly relaxed in r²SCAN with the channel's inner planes held. The barriers use this stack's line-up, HSE06 edges for the channel, and dielectric-dependent PBE0 edges for the vibrating glass. The channel is two mirrored halves, whose backs are capped with hydrogen and face each other across a gap.", "check_against_measurements": {"summary": "Barriers for holes were compared with 18 photoemission values from three groups, mostly of simple oxides on GaN. A change of insulator within one group's values was 0.63 eV off, against 1.03 eV for predicting no change, but among the metal oxides alone it was hardly better than predicting no change. Barriers for electrons failed the same check (1.6 eV off, no better than no change), and oxynitrides, the interface's own dipole and the other properties are unchecked.", "properties": {"barrier for holes": {"bar": "missed, with an error in a change of 0.63 eV, where 0.5 was allowed and predicting no change gives 1.03", "least_change_taken_as_resolved": "0.65 eV"}}, "failed": {"barrier for electrons": "an error in a change of 1.63 eV, against a bar of 0.50 and 1.60 for predicting no change"}}, "known_limit": "Against 12 measured cases on GaN and SiC, ten of this method's conduction edges were within about 0.8 eV, as often high as low. MgO's was about 3 eV too low, and that of an oxide of Al and Ti 1.5 eV too high. So a change in the barrier for electrons between insulators was no better than predicting none.", "caveats": ["By our own rule, a cell is partly crystallised if its cations' strongest Bragg peak is over half a perfect crystal's. Glassy ones have 0.15 to 0.4 of it, and some lie between.", "The hybrid's gaps of these glasses can miss those of real films by about 2 eV either way. Silica's is 9.9 eV against a measured 8.9 (Afanas'ev and Stesmans, 2000), and MgO's barriers on GaN are 2.3 eV for holes and 0.1 for electrons, against a measured 1.2 and 2.8 (Supardan and colleagues, 2019)."], "against_photoemission": "This very pair wasn't compared. In the check's Al₂O₃ on GaN, the insulator's conduction edge over the channel's valence edge is 0.13 eV above the median of 3 series of measurements (whose values span 0.8 eV), and the barrier for holes is within 0.1 eV of the median of 2 series of measurements (whose values span 0.8 eV). Nitrogen moves the valence edge, and this design may miss by another amount.", "quench_ps": 13.8, "partly_crystallised": false, "strongest_bragg_peak_of_the_cations": 0.17, "barriers_ev": {"electrons": 2.121, "holes": 0.566}, "r2scan_gap_at_one_k_point_ev": 1.115, "largest_force_left_ev_angstrom": 0.038, "structure_from_learned_potential": {"lattice_angstrom": [[9.567, 5.524, 0.0], [-9.567, 5.524, 0.0], [0.0, 0.0, 45.893]], "sites_fractional": [["Ga", 0.0029, 0.5125, 0.611], ["Ga", 0.1674, 0.839, 0.6101], ["Ga", 0.9998, 0.005, 0.6101], ["Ga", 0.167, 0.3315, 0.6096], ["Ga", 0.337, 0.6704, 0.6101], ["Ga", 0.3327, 0.1682, 0.6125], ["Ga", 0.5031, 0.5043, 0.6134], ["Ga", 0.668, 0.8416, 0.6104], ["Ga", 0.4978, 0.0057, 0.6111], ["Ga", 0.6633, 0.3384, 0.6132], ["Ga", 0.8323, 0.6742, 0.6118], ["Ga", 0.8285, 0.1707, 0.611], ["N", 0.1705, 0.6712, 0.5968], ["N", 0.3321, 0.0031, 0.5962], ["N", 0.1663, 0.1673, 0.5964], ["N", 0.3348, 0.5012, 0.5987], ["N", 0.5014, 0.8384, 0.5969], ["N", 0.4989, 0.3388, 0.5977], ["N", 0.666, 0.6721, 0.5978], ["N", 0.8349, 0.007, 0.5965], ["N", 0.6638, 0.1739, 0.5971], ["N", 0.832, 0.5059, 0.5991], ["N", 0.9987, 0.8364, 0.5975], ["N", 0.0014, 0.3412, 0.5987], ["Ga", 0.1672, 0.6671, 0.5544], ["Ga", 0.3336, 0.0008, 0.5545], ["Ga", 0.1673, 0.1662, 0.5543], ["Ga", 0.3344, 0.5002, 0.555], ["Ga", 0.5006, 0.8346, 0.5545], ["Ga", 0.4997, 0.3338, 0.5554], ["Ga", 0.6663, 0.667, 0.555], ["Ga", 0.8337, 0.001, 0.5543], ["Ga", 0.6658, 0.1678, 0.5548], ["Ga", 0.8322, 0.5, 0.5553], ["Ga", 0.9998, 0.8335, 0.5546], ["Ga", 0.9998, 0.3341, 0.5551], ["N", 0.0, 0.5, 0.5408], ["N", 0.1667, 0.8333, 0.5408], ["N", 0.0, 0.0, 0.5408], ["N", 0.1667, 0.3333, 0.5408], ["N", 0.3333, 0.6667, 0.5408], ["N", 0.3333, 0.1667, 0.5408], ["N", 0.5, 0.5, 0.5408], ["N", 0.6667, 0.8333, 0.5408], ["N", 0.5, 0.0, 0.5408], ["N", 0.6667, 0.3333, 0.5408], ["N", 0.8333, 0.6667, 0.5408], ["N", 0.8333, 0.1667, 0.5408], ["Ga", 0.0, 0.5, 0.4982], ["Ga", 0.1667, 0.8333, 0.4982], ["Ga", 0.0, 0.0, 0.4982], ["Ga", 0.1667, 0.3333, 0.4982], ["Ga", 0.3333, 0.6667, 0.4982], ["Ga", 0.3333, 0.1667, 0.4982], ["Ga", 0.5, 0.5, 0.4982], ["Ga", 0.6667, 0.8333, 0.4982], ["Ga", 0.5, 0.0, 0.4982], ["Ga", 0.6667, 0.3333, 0.4982], ["Ga", 0.8333, 0.6667, 0.4982], ["Ga", 0.8333, 0.1667, 0.4982], ["N", 0.1667, 0.6667, 0.4842], ["N", 0.3333, 1.0, 0.4842], ["N", 0.1667, 0.1667, 0.4842], ["N", 0.3333, 0.5, 0.4842], ["N", 0.5, 0.8333, 0.4842], ["N", 0.5, 0.3333, 0.4842], ["N", 0.6667, 0.6667, 0.4842], ["N", 0.8333, 1.0, 0.4842], ["N", 0.6667, 0.1667, 0.4842], ["N", 0.8333, 0.5, 0.4842], ["N", 0.0, 0.8333, 0.4842], ["N", 1.0, 0.3333, 0.4842], ["Ga", 0.1667, 0.6667, 0.4416], ["Ga", 0.3333, 1.0, 0.4416], ["Ga", 0.1667, 0.1667, 0.4416], ["Ga", 0.3333, 0.5, 0.4416], ["Ga", 0.5, 0.8333, 0.4416], ["Ga", 0.5, 0.3333, 0.4416], ["Ga", 0.6667, 0.6667, 0.4416], ["Ga", 0.8333, 1.0, 0.4416], ["Ga", 0.6667, 0.1667, 0.4416], ["Ga", 0.8333, 0.5, 0.4416], ["Ga", 0.0, 0.8333, 0.4416], ["Ga", 1.0, 0.3333, 0.4416], ["N", 0.0, 0.5, 0.4277], ["N", 0.1667, 0.8333, 0.4277], ["N", 0.0, 0.0, 0.4277], ["N", 0.1667, 0.3333, 0.4277], ["N", 0.3333, 0.6667, 0.4277], ["N", 0.3333, 0.1667, 0.4277], ["N", 0.5, 0.5, 0.4277], ["N", 0.6667, 0.8333, 0.4277], ["N", 0.5, 0.0, 0.4277], ["N", 0.6667, 0.3333, 0.4277], ["N", 0.8333, 0.6667, 0.4277], ["N", 0.8333, 0.1667, 0.4277], ["Ga", 0.0, 0.5, 0.385], ["Ga", 0.1667, 0.8333, 0.385], ["Ga", 0.0, 0.0, 0.385], ["Ga", 0.1667, 0.3333, 0.385], ["Ga", 0.3333, 0.6667, 0.385], ["Ga", 0.3333, 0.1667, 0.385], ["Ga", 0.5, 0.5, 0.385], ["Ga", 0.6667, 0.8333, 0.385], ["Ga", 0.5, 0.0, 0.385], ["Ga", 0.6667, 0.3333, 0.385], ["Ga", 0.8333, 0.6667, 0.385], ["Ga", 0.8333, 0.1667, 0.385], ["N", 0.1667, 0.6667, 0.3711], ["N", 0.3333, 1.0, 0.3711], ["N", 0.1667, 0.1667, 0.3711], ["N", 0.3333, 0.5, 0.3711], ["N", 0.5, 0.8333, 0.3711], ["N", 0.5, 0.3333, 0.3711], ["N", 0.6667, 0.6667, 0.3711], ["N", 0.8333, 1.0, 0.3711], ["N", 0.6667, 0.1667, 0.3711], ["N", 0.8333, 0.5, 0.3711], ["N", 0.0, 0.8333, 0.3711], ["N", 1.0, 0.3333, 0.3711], ["H", 0.3333, 1.0, 0.3488], ["H", 0.1667, 0.1667, 0.3488], ["H", 0.3333, 0.5, 0.3488], ["H", 0.5, 0.8333, 0.3488], ["H", 0.6667, 0.6667, 0.3488], ["H", 0.6667, 0.1667, 0.3488], ["H", 0.8333, 0.5, 0.3488], ["H", 0.0, 0.8333, 0.3488], ["H", 1.0, 0.3333, 0.3488], ["Ga", 0.0001, 0.5056, 0.0027], ["Ga", 0.1687, 0.8341, 0.9999], ["Ga", 0.0043, 0.9992, 0.0011], ["Ga", 0.1649, 0.3325, 0.0012], ["Ga", 0.3314, 0.664, 0.9989], ["Ga", 0.3373, 0.1695, 0.998], ["Ga", 0.496, 0.5013, 0.9958], ["Ga", 0.6743, 0.8362, 0.0009], ["Ga", 0.4992, 0.9968, 0.0007], ["Ga", 0.6666, 0.3355, 0.9992], ["Ga", 0.8314, 0.6656, 0.0021], ["Ga", 0.8315, 0.1654, 0.0011], ["N", 0.1691, 0.6704, 0.0148], ["N", 0.3356, 0.0025, 0.0136], ["N", 0.1695, 0.1665, 0.0139], ["N", 0.3305, 0.499, 0.0142], ["N", 0.5031, 0.8321, 0.0133], ["N", 0.501, 0.3369, 0.0126], ["N", 0.6628, 0.6647, 0.0136], ["N", 0.8392, 0.0029, 0.0149], ["N", 0.6644, 0.167, 0.0134], ["N", 0.8297, 0.4983, 0.0149], ["N", 0.0013, 0.8309, 0.0147], ["N", 0.9979, 0.3346, 0.0137], ["Ga", 0.168, 0.6679, 0.0569], ["Ga", 0.3336, 0.0008, 0.0563], ["Ga", 0.1677, 0.1667, 0.0565], ["Ga", 0.3338, 0.5003, 0.0562], ["Ga", 0.5001, 0.8326, 0.0563], ["Ga", 0.4999, 0.3344, 0.0555], ["Ga", 0.6648, 0.6654, 0.0563], ["Ga", 0.8343, 0.0002, 0.0571], ["Ga", 0.6661, 0.1671, 0.0564], ["Ga", 0.8322, 0.4993, 0.0572], ["Ga", 0.0007, 0.833, 0.057], ["Ga", 0.0002, 0.3334, 0.0567], ["N", 0.0, 0.5, 0.0705], ["N", 0.1667, 0.8333, 0.0705], ["N", 0.0, 0.0, 0.0705], ["N", 0.1667, 0.3333, 0.0705], ["N", 0.3333, 0.6667, 0.0705], ["N", 0.3333, 0.1667, 0.0705], ["N", 0.5, 0.5, 0.0705], ["N", 0.6667, 0.8333, 0.0705], ["N", 0.5, 0.0, 0.0705], ["N", 0.6667, 0.3333, 0.0705], ["N", 0.8333, 0.6667, 0.0705], ["N", 0.8333, 0.1667, 0.0705], ["Ga", 0.0, 0.5, 0.1132], ["Ga", 0.1667, 0.8333, 0.1132], ["Ga", 0.0, 0.0, 0.1132], ["Ga", 0.1667, 0.3333, 0.1132], ["Ga", 0.3333, 0.6667, 0.1132], ["Ga", 0.3333, 0.1667, 0.1132], ["Ga", 0.5, 0.5, 0.1132], ["Ga", 0.6667, 0.8333, 0.1132], ["Ga", 0.5, 0.0, 0.1132], ["Ga", 0.6667, 0.3333, 0.1132], ["Ga", 0.8333, 0.6667, 0.1132], ["Ga", 0.8333, 0.1667, 0.1132], ["N", 0.1667, 0.6667, 0.1271], ["N", 0.3333, 1.0, 0.1271], ["N", 0.1667, 0.1667, 0.1271], ["N", 0.3333, 0.5, 0.1271], ["N", 0.5, 0.8333, 0.1271], ["N", 0.5, 0.3333, 0.1271], ["N", 0.6667, 0.6667, 0.1271], ["N", 0.8333, 1.0, 0.1271], ["N", 0.6667, 0.1667, 0.1271], ["N", 0.8333, 0.5, 0.1271], ["N", 0.0, 0.8333, 0.1271], ["N", 1.0, 0.3333, 0.1271], ["Ga", 0.1667, 0.6667, 0.1698], ["Ga", 0.3333, 1.0, 0.1698], ["Ga", 0.1667, 0.1667, 0.1698], ["Ga", 0.3333, 0.5, 0.1698], ["Ga", 0.5, 0.8333, 0.1698], ["Ga", 0.5, 0.3333, 0.1698], ["Ga", 0.6667, 0.6667, 0.1698], ["Ga", 0.8333, 1.0, 0.1698], ["Ga", 0.6667, 0.1667, 0.1698], ["Ga", 0.8333, 0.5, 0.1698], ["Ga", 0.0, 0.8333, 0.1698], ["Ga", 1.0, 0.3333, 0.1698], ["N", 0.0, 0.5, 0.1837], ["N", 0.1667, 0.8333, 0.1837], ["N", 0.0, 0.0, 0.1837], ["N", 0.1667, 0.3333, 0.1837], ["N", 0.3333, 0.6667, 0.1837], ["N", 0.3333, 0.1667, 0.1837], ["N", 0.5, 0.5, 0.1837], ["N", 0.6667, 0.8333, 0.1837], ["N", 0.5, 0.0, 0.1837], ["N", 0.6667, 0.3333, 0.1837], ["N", 0.8333, 0.6667, 0.1837], ["N", 0.8333, 0.1667, 0.1837], ["Ga", 0.0, 0.5, 0.2264], ["Ga", 0.1667, 0.8333, 0.2264], ["Ga", 0.0, 0.0, 0.2264], ["Ga", 0.1667, 0.3333, 0.2264], ["Ga", 0.3333, 0.6667, 0.2264], ["Ga", 0.3333, 0.1667, 0.2264], ["Ga", 0.5, 0.5, 0.2264], ["Ga", 0.6667, 0.8333, 0.2264], ["Ga", 0.5, 0.0, 0.2264], ["Ga", 0.6667, 0.3333, 0.2264], ["Ga", 0.8333, 0.6667, 0.2264], ["Ga", 0.8333, 0.1667, 0.2264], ["N", 0.1667, 0.6667, 0.2403], ["N", 0.3333, 1.0, 0.2403], ["N", 0.1667, 0.1667, 0.2403], ["N", 0.3333, 0.5, 0.2403], ["N", 0.5, 0.8333, 0.2403], ["N", 0.5, 0.3333, 0.2403], ["N", 0.6667, 0.6667, 0.2403], ["N", 0.8333, 1.0, 0.2403], ["N", 0.6667, 0.1667, 0.2403], ["N", 0.8333, 0.5, 0.2403], ["N", 0.0, 0.8333, 0.2403], ["N", 1.0, 0.3333, 0.2403], ["H", 0.3333, 1.0, 0.2625], ["H", 0.1667, 0.1667, 0.2625], ["H", 0.3333, 0.5, 0.2625], ["H", 0.5, 0.8333, 0.2625], ["H", 0.6667, 0.6667, 0.2625], ["H", 0.6667, 0.1667, 0.2625], ["H", 0.8333, 0.5, 0.2625], ["H", 0.0, 0.8333, 0.2625], ["H", 1.0, 0.3333, 0.2625], ["N", 0.8366, 0.0792, 0.7961], ["O", 0.0906, 0.0911, 0.8066], ["Al", 0.1318, 0.5628, 0.9391], ["O", 0.3286, 0.3679, 0.7453], ["Al", 0.1784, 0.0037, 0.9434], ["Al", 0.2268, 0.6903, 0.8759], ["O", 0.262, 0.2993, 0.9062], ["O", 0.1403, 0.2929, 0.6505], ["O", 0.214, 0.7012, 0.9138], ["O", 0.7148, 0.3136, 0.8084], ["Al", 0.6671, 0.5097, 0.6738], ["Al", 0.2349, 0.9633, 0.8817], ["Al", 0.8385, 0.8585, 0.666], ["O", 0.3091, 0.4589, 0.6983], ["O", 0.6828, 0.3509, 0.9571], ["Al", 0.0075, 0.697, 0.8358], ["O", 0.3571, 0.9815, 0.9119], ["Al", 0.3318, 0.84, 0.9387], ["Al", 0.6595, 0.9692, 0.7797], ["Al", 0.7059, 0.106, 0.8777], ["N", 0.5778, 0.0708, 0.7631], ["Al", 0.6691, 0.9883, 0.9412], ["O", 0.5064, 0.9861, 0.9587], ["Al", 0.4587, 0.5189, 0.7252], ["Al", 0.971, 0.6344, 0.7666], ["Al", 0.0954, 0.1458, 0.8957], ["O", 0.5542, 0.0818, 0.8558], ["Al", 0.3847, 0.9667, 0.7711], ["N", 0.7665, 0.3169, 0.7361], ["N", 0.0575, 0.2803, 0.7579], ["N", 0.8147, 0.6568, 0.7533], ["O", 0.0315, 0.7176, 0.7992], ["Al", 0.8603, 0.3569, 0.8309], ["Al", 0.8517, 0.828, 0.9452], ["O", 0.2014, 0.866, 0.959], ["O", 0.3847, 0.3066, 0.8023], ["O", 0.3417, 0.0386, 0.7997], ["O", 0.823, 0.5425, 0.696], ["Al", 0.7174, 0.6804, 0.8366], ["O", 0.0208, 0.3985, 0.9209], ["O", 0.0072, 0.9844, 0.7493], ["O", 0.5937, 0.6441, 0.8635], ["O", 0.8227, 0.6925, 0.6535], ["Al", 0.4461, 0.6417, 0.9379], ["O", 0.6028, 0.3736, 0.767], ["O", 0.9248, 0.5189, 0.8466], ["Al", 0.9423, 0.3486, 0.7406], ["Al", 0.698, 0.7006, 0.7779], ["Al", 0.4897, 0.1976, 0.8608], ["O", 0.1699, 0.8109, 0.6496], ["Zr", 0.9907, 0.3365, 0.6654], ["Zr", 0.5221, 0.1767, 0.9319], ["O", 0.7948, 0.839, 0.703], ["Zr", 0.8768, 0.0088, 0.8316], ["Al", 0.9974, 0.1065, 0.7752], ["Al", 0.8938, 0.8191, 0.7308], ["O", 0.7837, 0.818, 0.8106], ["Al", 0.9475, 0.4472, 0.886], ["N", 0.3211, 0.1581, 0.6529], ["Al", 0.4206, 0.5967, 0.6745], ["O", 0.5148, 0.6877, 0.7066], ["O", 0.6274, 0.3477, 0.6536], ["N", 0.6958, 0.9465, 0.8618], ["Al", 0.652, 0.8529, 0.7182], ["O", 0.5537, 0.8242, 0.9206], ["O", 0.0331, 0.3566, 0.7075], ["O", 0.4217, 0.5864, 0.901], ["O", 0.8757, 0.7253, 0.8529], ["O", 0.5051, 0.2665, 0.8971], ["Al", 0.1657, 0.152, 0.6656], ["N", 0.8146, 0.1789, 0.6518], ["N", 0.457, 0.4971, 0.9558], ["O", 0.6969, 0.8778, 0.6511], ["O", 0.5848, 0.4806, 0.71], ["O", 0.5063, 0.6005, 0.7655], ["O", 0.0089, 0.5204, 0.6528], ["O", 0.9923, 0.5383, 0.9631], ["N", 0.884, 0.5452, 0.9067], ["O", 0.9932, 0.4792, 0.7702], ["Al", 0.1247, 0.3613, 0.8515], ["O", 0.6634, 0.1114, 0.9145], ["O", 0.8241, 0.6636, 0.9613], ["Al", 0.1774, 0.3214, 0.7227], ["O", 0.144, 0.3049, 0.9603], ["O", 0.279, 0.5165, 0.7924], ["O", 0.9992, 0.0012, 0.652], ["N", 0.6585, 0.0062, 0.7052], ["O", 0.015, 0.9639, 0.961], ["O", 0.4062, 0.7776, 0.8648], ["O", 0.6972, 0.8533, 0.7559], ["Al", 0.5801, 0.3842, 0.8069], ["Al", 0.3334, 0.8338, 0.6633], ["Al", 0.6639, 0.0186, 0.6664], ["O", 0.0522, 0.6649, 0.731], ["Al", 0.53, 0.9124, 0.8408], ["O", 0.5504, 0.363, 0.846], ["O", 0.5084, 0.1668, 0.7041], ["O", 0.2635, 0.9631, 0.7401], ["Al", 0.5492, 0.7619, 0.8831], ["N", 0.5272, 0.8448, 0.8055], ["O", 0.159, 0.1611, 0.7049], ["Al", 0.1513, 0.0163, 0.725], ["O", 0.2473, 0.7611, 0.6956], ["O", 0.8209, 0.1496, 0.9608], ["N", 0.3129, 0.6696, 0.9581], ["Zr", 0.4345, 0.4357, 0.8771], ["Zr", 0.0238, 0.6829, 0.6851], ["O", 0.0198, 0.3558, 0.8209], ["N", 0.4918, 0.0031, 0.6527], ["Al", 0.4808, 0.1704, 0.6677], ["Al", 0.4029, 0.7005, 0.7832], ["Al", 0.6704, 0.2578, 0.7714], ["Al", 0.8359, 0.52, 0.9445], ["Al", 0.7138, 0.4674, 0.7329], ["O", 0.8356, 0.2775, 0.867], ["O", 0.5268, 0.5413, 0.6544], ["O", 0.1258, 0.5037, 0.8708], ["Al", 0.373, 0.4299, 0.7807], ["O", 0.3041, 0.1032, 0.8544], ["O", 0.953, 0.1123, 0.9165], ["O", 0.0341, 0.8617, 0.7035], ["O", 0.3003, 0.4091, 0.8488], ["O", 0.8661, 0.8027, 0.9093], ["Al", 0.9247, 0.7093, 0.8895], ["N", 0.335, 0.1724, 0.9556], ["O", 0.045, 0.1781, 0.861], ["Al", 0.3103, 0.3272, 0.9442], ["O", 0.7224, 0.8672, 0.9606], ["N", 0.3302, 0.7807, 0.7617], ["O", 0.3607, 0.6881, 0.6515], ["O", 0.1415, 0.0157, 0.9054], ["Al", 0.9795, 0.2427, 0.9399], ["Al", 0.2651, 0.1264, 0.8144], ["Al", 0.6216, 0.1295, 0.723], ["O", 0.6482, 0.5656, 0.8071], ["Al", 0.0966, 0.4165, 0.7865], ["Al", 0.234, 0.7872, 0.7323], ["N", 0.1296, 0.7858, 0.867]]}, "structure_after_r2scan": {"lattice_angstrom": [[9.567, 5.524, 0.0], [-9.567, 5.524, 0.0], [0.0, 0.0, 45.893]], "sites_fractional": [["Ga", 0.0027, 0.5093, 0.6112], ["Ga", 0.1672, 0.8365, 0.6104], ["Ga", 0.9991, 0.0025, 0.6104], ["Ga", 0.166, 0.3286, 0.6098], ["Ga", 0.3366, 0.6676, 0.6103], ["Ga", 0.3324, 0.1659, 0.6128], ["Ga", 0.5029, 0.5021, 0.6135], ["Ga", 0.668, 0.8388, 0.6106], ["Ga", 0.4972, 0.0025, 0.6113], ["Ga", 0.6625, 0.3355, 0.6131], ["Ga", 0.8321, 0.6715, 0.6118], ["Ga", 0.8279, 0.1682, 0.6113], ["N", 0.1702, 0.6687, 0.5968], ["N", 0.3317, 0.0007, 0.5963], ["N", 0.1657, 0.1648, 0.5965], ["N", 0.3342, 0.4986, 0.5988], ["N", 0.5012, 0.8356, 0.5969], ["N", 0.4987, 0.3369, 0.5977], ["N", 0.6659, 0.6698, 0.5978], ["N", 0.8346, 0.0045, 0.5966], ["N", 0.6631, 0.1713, 0.5971], ["N", 0.8319, 0.5034, 0.599], ["N", 0.9988, 0.8344, 0.5976], ["N", 0.001, 0.3385, 0.5984], ["Ga", 0.1673, 0.667, 0.5546], ["Ga", 0.3335, 0.0006, 0.5547], ["Ga", 0.1672, 0.1659, 0.5545], ["Ga", 0.3343, 0.4998, 0.5552], ["Ga", 0.5006, 0.8344, 0.5547], ["Ga", 0.4996, 0.3337, 0.5555], ["Ga", 0.6662, 0.6668, 0.5551], ["Ga", 0.8337, 0.0008, 0.5545], ["Ga", 0.6656, 0.1675, 0.555], ["Ga", 0.8323, 0.4999, 0.5555], ["Ga", 0.9999, 0.8334, 0.5548], ["Ga", 0.9998, 0.3339, 0.5552], ["N", 0.0, 0.5, 0.5408], ["N", 0.1667, 0.8333, 0.5408], ["N", 0.0, 0.0, 0.5408], ["N", 0.1667, 0.3333, 0.5408], ["N", 0.3333, 0.6667, 0.5408], ["N", 0.3333, 0.1667, 0.5408], ["N", 0.5, 0.5, 0.5408], ["N", 0.6667, 0.8333, 0.5408], ["N", 0.5, 0.0, 0.5408], ["N", 0.6667, 0.3333, 0.5408], ["N", 0.8333, 0.6667, 0.5408], ["N", 0.8333, 0.1667, 0.5408], ["Ga", 0.0, 0.5, 0.4982], ["Ga", 0.1667, 0.8333, 0.4982], ["Ga", 0.0, 0.0, 0.4982], ["Ga", 0.1667, 0.3333, 0.4982], ["Ga", 0.3333, 0.6667, 0.4982], ["Ga", 0.3333, 0.1667, 0.4982], ["Ga", 0.5, 0.5, 0.4982], ["Ga", 0.6667, 0.8333, 0.4982], ["Ga", 0.5, 0.0, 0.4982], ["Ga", 0.6667, 0.3333, 0.4982], ["Ga", 0.8333, 0.6667, 0.4982], ["Ga", 0.8333, 0.1667, 0.4982], ["N", 0.1667, 0.6667, 0.4842], ["N", 0.3333, 1.0, 0.4842], ["N", 0.1667, 0.1667, 0.4842], ["N", 0.3333, 0.5, 0.4842], ["N", 0.5, 0.8333, 0.4842], ["N", 0.5, 0.3333, 0.4842], ["N", 0.6667, 0.6667, 0.4842], ["N", 0.8333, 1.0, 0.4842], ["N", 0.6667, 0.1667, 0.4842], ["N", 0.8333, 0.5, 0.4842], ["N", 0.0, 0.8333, 0.4842], ["N", 1.0, 0.3333, 0.4842], ["Ga", 0.1667, 0.6667, 0.4416], ["Ga", 0.3333, 1.0, 0.4416], ["Ga", 0.1667, 0.1667, 0.4416], ["Ga", 0.3333, 0.5, 0.4416], ["Ga", 0.5, 0.8333, 0.4416], ["Ga", 0.5, 0.3333, 0.4416], ["Ga", 0.6667, 0.6667, 0.4416], ["Ga", 0.8333, 1.0, 0.4416], ["Ga", 0.6667, 0.1667, 0.4416], ["Ga", 0.8333, 0.5, 0.4416], ["Ga", 0.0, 0.8333, 0.4416], ["Ga", 1.0, 0.3333, 0.4416], ["N", 0.0, 0.5, 0.4277], ["N", 0.1667, 0.8333, 0.4277], ["N", 0.0, 0.0, 0.4277], ["N", 0.1667, 0.3333, 0.4277], ["N", 0.3333, 0.6667, 0.4277], ["N", 0.3333, 0.1667, 0.4277], ["N", 0.5, 0.5, 0.4277], ["N", 0.6667, 0.8333, 0.4277], ["N", 0.5, 0.0, 0.4277], ["N", 0.6667, 0.3333, 0.4277], ["N", 0.8333, 0.6667, 0.4277], ["N", 0.8333, 0.1667, 0.4277], ["Ga", 0.0, 0.5, 0.385], ["Ga", 0.1667, 0.8333, 0.385], ["Ga", 0.0, 0.0, 0.385], ["Ga", 0.1667, 0.3333, 0.385], ["Ga", 0.3333, 0.6667, 0.385], ["Ga", 0.3333, 0.1667, 0.385], ["Ga", 0.5, 0.5, 0.385], ["Ga", 0.6667, 0.8333, 0.385], ["Ga", 0.5, 0.0, 0.385], ["Ga", 0.6667, 0.3333, 0.385], ["Ga", 0.8333, 0.6667, 0.385], ["Ga", 0.8333, 0.1667, 0.385], ["N", 0.1667, 0.6667, 0.3711], ["N", 0.3333, 1.0, 0.3711], ["N", 0.1667, 0.1667, 0.3711], ["N", 0.3333, 0.5, 0.3711], ["N", 0.5, 0.8333, 0.3711], ["N", 0.5, 0.3333, 0.3711], ["N", 0.6667, 0.6667, 0.3711], ["N", 0.8333, 1.0, 0.3711], ["N", 0.6667, 0.1667, 0.3711], ["N", 0.8333, 0.5, 0.3711], ["N", 0.0, 0.8333, 0.3711], ["N", 1.0, 0.3333, 0.3711], ["H", 0.3333, 1.0, 0.3488], ["H", 0.1667, 0.1667, 0.3488], ["H", 0.3333, 0.5, 0.3488], ["H", 0.5, 0.8333, 0.3488], ["H", 0.6667, 0.6667, 0.3488], ["H", 0.6667, 0.1667, 0.3488], ["H", 0.8333, 0.5, 0.3488], ["H", 0.0, 0.8333, 0.3488], ["H", 1.0, 0.3333, 0.3488], ["Ga", 0.0005, 0.5036, 0.0026], ["Ga", 0.169, 0.8316, 0.9998], ["Ga", 0.0049, 0.9969, 0.0007], ["Ga", 0.1652, 0.3298, 0.001], ["Ga", 0.331, 0.661, 0.9988], ["Ga", 0.3377, 0.1669, 0.998], ["Ga", 0.4956, 0.4984, 0.9958], ["Ga", 0.6749, 0.8339, 0.0007], ["Ga", 0.4994, 0.994, 0.0005], ["Ga", 0.6668, 0.3332, 0.9992], ["Ga", 0.8316, 0.6631, 0.0019], ["Ga", 0.832, 0.1632, 0.0008], ["N", 0.1693, 0.6684, 0.0148], ["N", 0.336, 0.9998, 0.0137], ["N", 0.1697, 0.1642, 0.0139], ["N", 0.3303, 0.4964, 0.0143], ["N", 0.5037, 0.8297, 0.0133], ["N", 0.5016, 0.3346, 0.0126], ["N", 0.6634, 0.6628, 0.0136], ["N", 0.8399, 0.0009, 0.0148], ["N", 0.6649, 0.1647, 0.0133], ["N", 0.8301, 0.4963, 0.0149], ["N", 0.0017, 0.8288, 0.0146], ["N", 0.9983, 0.3327, 0.0136], ["Ga", 0.168, 0.6679, 0.0568], ["Ga", 0.3337, 0.0006, 0.0562], ["Ga", 0.1676, 0.1664, 0.0564], ["Ga", 0.3336, 0.5, 0.0561], ["Ga", 0.5002, 0.8324, 0.0561], ["Ga", 0.4999, 0.3342, 0.0554], ["Ga", 0.6648, 0.6652, 0.0562], ["Ga", 0.8344, 1.0, 0.0569], ["Ga", 0.666, 0.1668, 0.0563], ["Ga", 0.8322, 0.4992, 0.0571], ["Ga", 0.0007, 0.8327, 0.0568], ["Ga", 0.0002, 0.3332, 0.0566], ["N", 0.0, 0.5, 0.0705], ["N", 0.1667, 0.8333, 0.0705], ["N", 0.0, 0.0, 0.0705], ["N", 0.1667, 0.3333, 0.0705], ["N", 0.3333, 0.6667, 0.0705], ["N", 0.3333, 0.1667, 0.0705], ["N", 0.5, 0.5, 0.0705], ["N", 0.6667, 0.8333, 0.0705], ["N", 0.5, 0.0, 0.0705], ["N", 0.6667, 0.3333, 0.0705], ["N", 0.8333, 0.6667, 0.0705], ["N", 0.8333, 0.1667, 0.0705], ["Ga", 0.0, 0.5, 0.1132], ["Ga", 0.1667, 0.8333, 0.1132], ["Ga", 0.0, 0.0, 0.1132], ["Ga", 0.1667, 0.3333, 0.1132], ["Ga", 0.3333, 0.6667, 0.1132], ["Ga", 0.3333, 0.1667, 0.1132], ["Ga", 0.5, 0.5, 0.1132], ["Ga", 0.6667, 0.8333, 0.1132], ["Ga", 0.5, 0.0, 0.1132], ["Ga", 0.6667, 0.3333, 0.1132], ["Ga", 0.8333, 0.6667, 0.1132], ["Ga", 0.8333, 0.1667, 0.1132], ["N", 0.1667, 0.6667, 0.1271], ["N", 0.3333, 1.0, 0.1271], ["N", 0.1667, 0.1667, 0.1271], ["N", 0.3333, 0.5, 0.1271], ["N", 0.5, 0.8333, 0.1271], ["N", 0.5, 0.3333, 0.1271], ["N", 0.6667, 0.6667, 0.1271], ["N", 0.8333, 1.0, 0.1271], ["N", 0.6667, 0.1667, 0.1271], ["N", 0.8333, 0.5, 0.1271], ["N", 0.0, 0.8333, 0.1271], ["N", 1.0, 0.3333, 0.1271], ["Ga", 0.1667, 0.6667, 0.1698], ["Ga", 0.3333, 1.0, 0.1698], ["Ga", 0.1667, 0.1667, 0.1698], ["Ga", 0.3333, 0.5, 0.1698], ["Ga", 0.5, 0.8333, 0.1698], ["Ga", 0.5, 0.3333, 0.1698], ["Ga", 0.6667, 0.6667, 0.1698], ["Ga", 0.8333, 1.0, 0.1698], ["Ga", 0.6667, 0.1667, 0.1698], ["Ga", 0.8333, 0.5, 0.1698], ["Ga", 0.0, 0.8333, 0.1698], ["Ga", 1.0, 0.3333, 0.1698], ["N", 0.0, 0.5, 0.1837], ["N", 0.1667, 0.8333, 0.1837], ["N", 0.0, 0.0, 0.1837], ["N", 0.1667, 0.3333, 0.1837], ["N", 0.3333, 0.6667, 0.1837], ["N", 0.3333, 0.1667, 0.1837], ["N", 0.5, 0.5, 0.1837], ["N", 0.6667, 0.8333, 0.1837], ["N", 0.5, 0.0, 0.1837], ["N", 0.6667, 0.3333, 0.1837], ["N", 0.8333, 0.6667, 0.1837], ["N", 0.8333, 0.1667, 0.1837], ["Ga", 0.0, 0.5, 0.2264], ["Ga", 0.1667, 0.8333, 0.2264], ["Ga", 0.0, 0.0, 0.2264], ["Ga", 0.1667, 0.3333, 0.2264], ["Ga", 0.3333, 0.6667, 0.2264], ["Ga", 0.3333, 0.1667, 0.2264], ["Ga", 0.5, 0.5, 0.2264], ["Ga", 0.6667, 0.8333, 0.2264], ["Ga", 0.5, 0.0, 0.2264], ["Ga", 0.6667, 0.3333, 0.2264], ["Ga", 0.8333, 0.6667, 0.2264], ["Ga", 0.8333, 0.1667, 0.2264], ["N", 0.1667, 0.6667, 0.2403], ["N", 0.3333, 1.0, 0.2403], ["N", 0.1667, 0.1667, 0.2403], ["N", 0.3333, 0.5, 0.2403], ["N", 0.5, 0.8333, 0.2403], ["N", 0.5, 0.3333, 0.2403], ["N", 0.6667, 0.6667, 0.2403], ["N", 0.8333, 1.0, 0.2403], ["N", 0.6667, 0.1667, 0.2403], ["N", 0.8333, 0.5, 0.2403], ["N", 0.0, 0.8333, 0.2403], ["N", 1.0, 0.3333, 0.2403], ["H", 0.3333, 1.0, 0.2625], ["H", 0.1667, 0.1667, 0.2625], ["H", 0.3333, 0.5, 0.2625], ["H", 0.5, 0.8333, 0.2625], ["H", 0.6667, 0.6667, 0.2625], ["H", 0.6667, 0.1667, 0.2625], ["H", 0.8333, 0.5, 0.2625], ["H", 0.0, 0.8333, 0.2625], ["H", 1.0, 0.3333, 0.2625], ["N", 0.8376, 0.0709, 0.7965], ["O", 0.0921, 0.0825, 0.8066], ["Al", 0.13, 0.557, 0.9388], ["O", 0.3287, 0.3594, 0.7452], ["Al", 0.1794, 0.9976, 0.9433], ["Al", 0.2267, 0.6828, 0.8757], ["O", 0.2631, 0.2925, 0.9062], ["O", 0.1377, 0.2868, 0.6504], ["O", 0.2152, 0.6948, 0.9136], ["O", 0.7158, 0.306, 0.8084], ["Al", 0.6658, 0.5026, 0.6741], ["Al", 0.2345, 0.9547, 0.8817], ["Al", 0.8387, 0.8529, 0.6664], ["O", 0.3078, 0.4512, 0.6983], ["O", 0.6828, 0.3461, 0.9573], ["Al", 0.0058, 0.6884, 0.8359], ["O", 0.3569, 0.9747, 0.9119], ["Al", 0.3321, 0.8336, 0.9385], ["Al", 0.6605, 0.9608, 0.7801], ["Al", 0.7062, 0.0978, 0.8775], ["N", 0.5801, 0.0633, 0.763], ["Al", 0.6687, 0.9816, 0.941], ["O", 0.5068, 0.9801, 0.9588], ["Al", 0.4583, 0.5116, 0.7254], ["Al", 0.9712, 0.6271, 0.7667], ["Al", 0.0968, 0.1395, 0.8956], ["O", 0.5549, 0.0735, 0.8557], ["Al", 0.3872, 0.9588, 0.7712], ["N", 0.7677, 0.3103, 0.7359], ["N", 0.0579, 0.2725, 0.7581], ["N", 0.8145, 0.6481, 0.7532], ["O", 0.0296, 0.7099, 0.7993], ["Al", 0.861, 0.3489, 0.8308], ["Al", 0.8527, 0.823, 0.9449], ["O", 0.2026, 0.8608, 0.9591], ["O", 0.3843, 0.2977, 0.8021], ["O", 0.3427, 0.0307, 0.7996], ["O", 0.8223, 0.5359, 0.6956], ["Al", 0.7163, 0.6721, 0.8365], ["O", 0.0211, 0.3923, 0.9209], ["O", 0.0076, 0.977, 0.7494], ["O", 0.5923, 0.6359, 0.8634], ["O", 0.8236, 0.6887, 0.6533], ["Al", 0.4443, 0.6344, 0.9377], ["O", 0.6031, 0.3652, 0.7671], ["O", 0.9246, 0.5106, 0.8467], ["Al", 0.9427, 0.3408, 0.7411], ["Al", 0.6971, 0.6912, 0.7779], ["Al", 0.4897, 0.1884, 0.8606], ["O", 0.17, 0.8062, 0.6497], ["Zr", 0.9895, 0.3308, 0.6662], ["Zr", 0.523, 0.1704, 0.9318], ["O", 0.7929, 0.8292, 0.7031], ["Zr", 0.8759, 0.999, 0.8318], ["Al", 0.9983, 0.0986, 0.7756], ["Al", 0.8925, 0.8117, 0.7312], ["O", 0.7841, 0.8091, 0.8104], ["Al", 0.9466, 0.4401, 0.8857], ["N", 0.3214, 0.1542, 0.653], ["Al", 0.4194, 0.5898, 0.6748], ["O", 0.5139, 0.6805, 0.7067], ["O", 0.6267, 0.3425, 0.6533], ["N", 0.6952, 0.9372, 0.8619], ["Al", 0.6516, 0.8452, 0.7186], ["O", 0.5526, 0.817, 0.9207], ["O", 0.033, 0.3488, 0.708], ["O", 0.421, 0.5785, 0.901], ["O", 0.8743, 0.7168, 0.853], ["O", 0.5048, 0.2571, 0.897], ["Al", 0.1654, 0.1472, 0.6659], ["N", 0.8145, 0.1739, 0.6519], ["N", 0.457, 0.4915, 0.9558], ["O", 0.698, 0.873, 0.651], ["O", 0.584, 0.4728, 0.7101], ["O", 0.507, 0.5914, 0.765], ["O", 0.009, 0.5138, 0.6526], ["O", 0.9918, 0.5332, 0.9631], ["N", 0.8827, 0.5373, 0.9066], ["O", 0.9963, 0.4734, 0.77], ["Al", 0.1247, 0.3536, 0.8516], ["O", 0.6639, 0.1041, 0.9143], ["O", 0.8244, 0.6588, 0.9613], ["Al", 0.1771, 0.3136, 0.7231], ["O", 0.1436, 0.2984, 0.9603], ["O", 0.2802, 0.5097, 0.7921], ["O", 0.9986, 0.9968, 0.6521], ["N", 0.6622, 0.0004, 0.7052], ["O", 0.0161, 0.9586, 0.9609], ["O", 0.4058, 0.7697, 0.8647], ["O", 0.6978, 0.8444, 0.756], ["Al", 0.5797, 0.3753, 0.8068], ["Al", 0.3331, 0.8281, 0.6636], ["Al", 0.6645, 0.0134, 0.6666], ["O", 0.0513, 0.6602, 0.7309], ["Al", 0.5301, 0.9035, 0.8407], ["O", 0.5498, 0.3535, 0.8459], ["O", 0.5117, 0.1608, 0.7039], ["O", 0.2642, 0.957, 0.7396], ["Al", 0.5481, 0.7534, 0.8832], ["N", 0.5278, 0.8358, 0.8055], ["O", 0.1576, 0.1538, 0.7049], ["Al", 0.1507, 0.0094, 0.7252], ["O", 0.2461, 0.7533, 0.6957], ["O", 0.821, 0.1443, 0.9606], ["N", 0.3114, 0.6628, 0.9581], ["Zr", 0.4354, 0.4286, 0.8767], ["Zr", 0.0232, 0.678, 0.6854], ["O", 0.0213, 0.3496, 0.8209], ["N", 0.4917, 0.9978, 0.6528], ["Al", 0.4807, 0.1651, 0.6679], ["Al", 0.4026, 0.6942, 0.7831], ["Al", 0.6718, 0.2503, 0.7713], ["Al", 0.8356, 0.5145, 0.9443], ["Al", 0.7134, 0.4597, 0.7331], ["O", 0.8369, 0.2692, 0.8669], ["O", 0.5265, 0.536, 0.6544], ["O", 0.126, 0.4962, 0.8709], ["Al", 0.3737, 0.4222, 0.7806], ["O", 0.304, 0.094, 0.8544], ["O", 0.9547, 0.1062, 0.9166], ["O", 0.0334, 0.8563, 0.7033], ["O", 0.3, 0.4003, 0.8487], ["O", 0.8667, 0.7955, 0.9092], ["Al", 0.9253, 0.702, 0.8894], ["N", 0.3354, 0.167, 0.9557], ["O", 0.0457, 0.1704, 0.861], ["Al", 0.3103, 0.3212, 0.9441], ["O", 0.7239, 0.8631, 0.9605], ["N", 0.3307, 0.7736, 0.7613], ["O", 0.3607, 0.6825, 0.6516], ["O", 0.1423, 0.0091, 0.9052], ["Al", 0.9796, 0.2367, 0.9397], ["Al", 0.2659, 0.1179, 0.8143], ["Al", 0.6233, 0.1225, 0.7231], ["O", 0.6458, 0.5566, 0.8072], ["Al", 0.0978, 0.4095, 0.7866], ["Al", 0.2336, 0.781, 0.7324], ["N", 0.1272, 0.777, 0.8673]]}, "definitions": "The barrier for holes is the channel's valence edge less the insulator's, and that for electrons is the insulator's conduction edge less the channel's. By our own rule, the glass's valence edge passes over one filled level for every 20 anions, which in oxides usually puts it 0.2 to 0.7 eV under the highest, and with nitrogen can put it further. Its conduction edge passes over up to as many empty levels that are spread over fewer than ten atoms.", "run_times": ["r²SCAN and HSE06 on the channel's crystal (4 atoms): 11 s on 16 vCPUs (Intel Xeon).", "melt, quench and vibrations of the glass with PET-MAD, 6 runs (123 atoms): 1,452 to 2,868 s each on 4 vCPUs (AMD EPYC, Intel Xeon).", "r²SCAN relaxation of the glass in the DFT code, 6 runs (123 atoms): 143 to 448 s each on 16 vCPUs (AMD EPYC, Intel Xeon).", "levels of the glass in the DFT code, once with HSE06 and twice with dielectric-dependent PBE0, 6 runs (123 atoms): 158 to 233 s each on 16 vCPUs (AMD EPYC, Intel Xeon).", "melt and quench of the insulator on the channel with PET-MAD, 10 runs (306 atoms): 778 to 1,897 s each on 16 vCPUs (AMD EPYC, Intel Xeon).", "r²SCAN relaxation of the stack in the DFT code, 10 runs (396 atoms): 290 to 830 s each on 16 vCPUs (AMD EPYC)."]}